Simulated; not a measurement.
{"formula": "RuB", "space_group": "P-6m2", "property": "Raman spectrum", "method": {"name": "harmonic modes at Γ, from force constants by perturbation theory in r²SCAN", "program": "The DFT code, with our own scripts for the modes and their symmetries", "known_error": "In our tests on 8 metals, half of 23 measured Raman lines were met within 2.1%, but three were 13 to 15% off."}, "notes": ["The lines' areas aren't calculated.", "The k-points can move a metal's low modes far: in our tests a denser mesh raised one by half in one metal, and made a large imaginary one real in another."], "caution": "Some of these results are doubtful; see the notes after them.", "values": {"lines_allowed_by_symmetry": 1, "strongest_line_cm-1": 544, "strongest_line_percent_of_area": null, "strongest_line_efficiency_1e-9_per_cm_per_sr": null, "total_efficiency_1e-9_per_cm_per_sr": null, "lines": [{"frequency_cm-1": 544, "symmetry": "E′", "kinetic_energy_and_motion": "B 90%"}], "optical_modes_by_where_symmetry_allows_them": {"infrared": "A2″", "Raman and infrared": "E′"}}, "structure": {"cell": {"a": 2.857, "c": 2.845}, "sites": [["Ru", "1a", 0, 0, 0], ["B", "1d", "1/3", "2/3", 0.5]], "relaxed_in": "r²SCAN", "starting_structure": "a calculated one from the Materials Cloud three-dimensional crystals database, as copied in the data set Massive Atomic Diversity"}, "ground_state": {"method": "r²SCAN", "program": "dft", "energy_above_hull_meV_per_atom": 0, "magnetic_order": "none"}, "notes_on_the_results": {"notes": ["In r²SCAN the crystal has no gap, so any laser would be in resonance.", "A separate calculation of its harmonic spectrum, by frozen waves, found no imaginary mode at its own wavevectors."]}, "run_times": {"this_property": ["r²SCAN DFPT Γ-point phonons with their ground state (2 atoms, 23×23×23 k-mesh): 57 s on 16 vCPUs (Intel Xeon)."]}}